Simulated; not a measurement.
{"material": "amorphous SiO₂/largely crystalline HfO₂ with an oxide layer of 75% Ba and 25% Y", "family": "dipole layers between amorphous silica and largely crystalline hafnia", "design": {"dopant": "Ba", "codopant": "Y", "share": 25}, "added_cations_1e14_per_cm2": {"Ba": 5.44, "Y": 1.81}, "method": "Learned potentials made this structure. NEP89 quenched the two films, and PET-MAD relaxed them, and then, with every mass set to 25 u, melted the middle of the stack at 5000 K, held it at 3200 K for 4.5 ps, cooled it to 1400 K in 9 ps and then to 100 K, and relaxed it. r²SCAN at 500 eV (PAW, Γ point, dipole correction) then relaxed it for up to 12 steps, towards 0.12 eV/Å. Atoms tagged 0 stayed where the potentials put them, and those tagged 2 moved as one body. The undoped stacks' and crystalline oxides' values were calculated beforehand in the DFT code, with the same PAW files. A threshold shift is the vacuum step of a blank, which is the same stack with a layer of HfO₂, less this stack's.", "check_against_measurements": "This method missed its check: for six elements, differences between mean shifts were 0.32 V off, where 0.25 was allowed and predicting no change gives 0.44. That supports a large change's direction, and not its size. The other quantities are unchecked. No measured shift was compared for Ba. Measured with Y alone, in other stacks: −0.14 V for 0.1 nm of its oxide, and −0.22 V for 0.7 nm (Zheng et al., IEEE Transactions on Electron Devices, 2022).", "limits": "There is no silicon channel, gate metal or fixed charge, and the layer was put at the interface by hand. The potentials have no explicit long-range electrostatics. PET-MAD's energies favour large dipoles more than r²SCAN's do, so it probably exaggerates differences between layers. The slab's free faces can set its gap. The melt's height is fixed by an assumed volume for each oxide, which the added thickness mostly repeats.", "note": "This is one small glass. Its step scatters from glass to glass by 0.6 to 1.2 V, depending on the layer, so only the mean of many is a prediction. A state's shares are as the DFT code divides it among the atoms, and another division would give other shares.", "zero_of_the_shifts": "The blank only adds HfO₂ to HfO₂, which should shift nothing, yet its vacuum step lies 0.26 ± 0.05 V from that of the stack with no layer, for an unknown cause. So the zero of these shifts is unsure by about that much, and those from the blank were mostly more negative than the measured ones.", "threshold_shift_of_all_cells_V": {"mean": -1.22, "standard_error": 0.086, "cells": 128, "mean_from_the_stack_with_no_layer": -0.955}, "r2SCAN": {"vacuum_step_hafnia_less_silica_eV": -0.528, "slab_gap_eV": 4.138, "highest_filled_state_shares": {"O": 0.95, "Si": 0.0, "Hf": 0.05, "Y": 0.0, "Ba": 0.0}, "lowest_empty_state_shares": {"O": 0.4, "Si": 0.0, "Hf": 0.6, "Y": 0.0, "Ba": 0.0}, "threshold_shift_V": -1.147, "largest_force_left_eV_per_angstrom": 0.109, "dopants": {"Ba": {"effective_coordination_number": 5.7, "oxygen_bond_angstrom": 2.705, "share_of_its_oxygens_on_Si": 0.74, "share_of_its_oxygens_on_Hf": 0.44}, "Y": {"effective_coordination_number": 4.58, "oxygen_bond_angstrom": 2.218, "share_of_its_oxygens_on_Si": 0.67, "share_of_its_oxygens_on_Hf": 0.33}}, "Si_O_Si_bridges": 39, "oxygens_on_one_Si": 18, "O_O_bonds": 0}, "structure_from_the_learned_potentials": {"cell_angstrom": [10.5, 10.5, 30.0], "elements": "O O O Si O O O Si Si Si O O O O Si O O O O O O O O O O Si Si O O O Si Si O Si O O Si O O O Si Si Si O Si O O Si O O O O O O O O Si O Si O O Si Si O Si O Si Si O Si O O O Hf O O Hf O O Hf O O O Hf O O Hf Hf Hf O O Hf Hf O O O Hf Hf O O O O O O O Hf O Hf Hf Hf O O O O O O O Hf O O Hf O O Hf O Hf O O O Hf Hf O Hf O O O O O O O O Hf Hf O O O Y O Ba O Ba Y O O Ba O Ba Ba Ba O O", "tags": "10011101101011011000001010011010111000100000101001110010001011000011011122122111111212222111221121222212211112121222111122112111111121211222212111111111111111111", "positions_angstrom": [[7.878, 7.777, 11.494], [8.244, 7.063, 5.38], [1.873, 1.411, 7.2], [1.387, 6.569, 11.881], [0.86, 6.447, 17.018], [2.171, 6.234, 10.43], [1.326, 9.439, 7.469], [6.988, 6.452, 10.937], [0.14, 3.054, 9.63], [7.905, 9.722, 8.676], [6.674, 4.826, 15.371], [9.821, 8.393, 6.658], [5.671, 7.462, 10.686], [0.978, 2.598, 13.458], [4.308, 3.884, 6.589], [1.57, 0.454, 11.904], [4.087, 3.91, 10.851], [9.495, 9.501, 9.005], [7.973, 9.884, 5.465], [5.726, 4.216, 5.865], [7.394, 2.097, 5.733], [3.8, 10.243, 7.694], [7.944, 10.005, 14.506], [7.485, 3.846, 7.782], [7.45, 5.917, 9.515], [7.238, 3.66, 6.169], [0.405, 1.994, 6.949], [10.445, 6.054, 12.334], [6.721, 5.327, 11.999], [1.698, 5.361, 7.936], [4.738, 8.987, 13.397], [2.68, 9.256, 8.316], [1.764, 3.402, 9.519], [2.191, 9.531, 11.482], [10.376, 2.304, 11.047], [7.784, 0.582, 7.795], [1.443, 4.853, 6.405], [3.001, 4.612, 5.894], [2.474, 6.094, 12.96], [8.394, 4.509, 5.39], [8.338, 4.94, 8.64], [3.43, 1.327, 7.589], [1.965, 6.646, 8.875], [0.536, 7.417, 8.932], [6.575, 8.767, 11.16], [4.382, 4.26, 8.193], [9.503, 4.258, 9.602], [0.031, 8.687, 8.061], [7.431, 8.528, 7.637], [2.465, 9.599, 9.89], [4.629, 9.948, 14.668], [3.549, 9.42, 12.321], [0.649, 3.451, 6.312], [0.347, 5.81, 5.602], [6.974, 9.812, 9.992], [4.195, 2.248, 6.502], [9.213, 5.822, 5.917], [9.158, 5.789, 7.544], [5.267, 4.0, 15.39], [9.852, 1.128, 6.069], [4.942, 7.426, 13.555], [0.461, 1.547, 12.4], [8.248, 0.815, 6.241], [3.086, 7.684, 8.256], [8.273, 8.459, 6.222], [10.147, 2.132, 8.344], [10.383, 7.722, 17.103], [3.465, 3.488, 9.443], [3.798, 1.894, 9.061], [8.382, 0.921, 13.912], [1.236, 8.266, 11.871], [0.565, 9.168, 16.795], [9.172, 1.044, 22.344], [5.248, 9.881, 23.045], [7.875, 3.703, 17.735], [3.974, 2.738, 24.242], [5.447, 6.201, 22.732], [10.215, 10.126, 20.332], [9.479, 7.978, 21.881], [3.964, 4.124, 20.2], [7.659, 1.035, 17.815], [1.815, 6.798, 20.916], [10.17, 1.167, 18.341], [2.868, 7.764, 23.988], [10.265, 7.865, 18.79], [1.08, 4.414, 22.549], [5.341, 2.668, 22.702], [7.802, 1.001, 23.88], [0.41, 6.41, 22.532], [8.929, 1.908, 15.098], [7.651, 2.463, 19.978], [8.552, 0.713, 19.576], [2.628, 4.417, 23.851], [3.429, 9.719, 24.437], [8.937, 3.912, 22.088], [7.196, 6.982, 21.636], [0.009, 2.612, 22.809], [3.807, 0.73, 20.041], [6.047, 8.15, 23.534], [6.896, 5.989, 24.229], [3.834, 4.321, 22.206], [6.362, 4.387, 22.325], [4.902, 0.865, 18.363], [8.762, 9.522, 23.842], [1.173, 8.359, 23.079], [1.068, 6.083, 19.114], [2.256, 0.91, 18.372], [7.815, 5.632, 16.879], [8.909, 4.118, 20.018], [8.023, 7.623, 23.403], [5.44, 2.643, 16.299], [9.17, 2.671, 24.362], [5.2, 4.206, 18.589], [1.497, 2.747, 24.414], [1.598, 6.173, 24.293], [1.152, 0.755, 22.874], [6.266, 6.915, 17.153], [8.458, 7.491, 20.102], [7.826, 9.296, 19.547], [4.609, 6.171, 20.363], [10.259, 9.851, 22.28], [3.901, 7.791, 22.33], [10.408, 2.655, 20.533], [6.198, 2.444, 18.343], [6.185, 0.058, 24.62], [3.483, 7.955, 20.371], [4.821, 9.562, 20.754], [2.64, 2.479, 20.334], [10.008, 5.862, 20.624], [0.902, 9.97, 18.686], [1.201, 2.716, 18.929], [2.827, 7.359, 18.548], [7.934, 4.315, 23.727], [8.036, 5.89, 18.994], [6.465, 0.94, 22.315], [5.12, 2.444, 20.506], [1.01, 2.79, 16.793], [6.695, 2.754, 24.21], [9.326, 6.047, 23.739], [3.851, 0.942, 22.366], [4.053, 6.029, 24.251], [9.47, 2.825, 16.721], [2.727, 1.138, 24.013], [2.316, 9.641, 20.113], [9.749, 0.572, 12.976], [10.352, 4.304, 18.585], [4.505, 5.5, 12.543], [7.393, 1.8, 13.002], [3.228, 1.23, 16.011], [2.425, 4.578, 18.903], [8.681, 4.102, 13.243], [4.434, 6.06, 17.739], [5.998, 9.584, 12.395], [8.965, 7.422, 16.381], [5.077, 1.71, 12.141], [9.385, 4.6, 15.785], [6.637, 9.464, 16.645], [1.515, 4.727, 15.032], [9.574, 8.345, 13.596], [4.018, 4.889, 15.981], [4.773, 3.696, 13.846]]}, "structure_after_r2SCAN": {"cell_angstrom": [10.5, 10.5, 30.0], "elements": "O O O Si O O O Si Si Si O O O O Si O O O O O O O O O O Si Si O O O Si Si O Si O O Si O O O Si Si Si O Si O O Si O O O O O O O O Si O Si O O Si Si O Si O Si Si O Si O O O Hf O O Hf O O Hf O O O Hf O O Hf Hf Hf O O Hf Hf O O O Hf Hf O O O O O O O Hf O Hf Hf Hf O O O O O O O Hf O O Hf O O Hf O Hf O O O Hf Hf O Hf O O O O O O O O Hf Hf O O O Y O Ba O Ba Y O O Ba O Ba Ba Ba O O", "tags": "10011101101011011000001010011010111000100000101001110010001011000011011122122111111212222111221121222212211112121222111122112111111121211222212111111111111111111", "positions_angstrom": [[7.756, 7.718, 11.453], [8.244, 7.063, 5.38], [1.873, 1.411, 7.2], [1.389, 6.566, 11.841], [0.8, 6.486, 16.682], [2.156, 6.2, 10.405], [1.326, 9.439, 7.469], [6.823, 6.446, 10.828], [0.144, 3.051, 9.627], [7.905, 9.722, 8.676], [6.618, 4.721, 15.066], [9.821, 8.393, 6.658], [5.591, 7.515, 10.512], [1.185, 2.45, 13.446], [4.308, 3.884, 6.589], [1.693, 0.412, 11.885], [4.027, 3.928, 10.838], [9.495, 9.501, 9.005], [7.973, 9.884, 5.465], [5.726, 4.216, 5.865], [7.394, 2.097, 5.733], [3.8, 10.243, 7.694], [7.868, 10.028, 14.25], [7.485, 3.846, 7.782], [7.413, 5.929, 9.448], [7.238, 3.66, 6.169], [0.405, 1.994, 6.949], [10.489, 5.958, 12.315], [6.544, 5.276, 11.834], [1.698, 5.361, 7.936], [4.72, 8.878, 13.346], [2.68, 9.256, 8.316], [1.752, 3.402, 9.458], [2.177, 9.445, 11.455], [10.466, 2.309, 11.054], [7.784, 0.582, 7.795], [1.443, 4.853, 6.405], [3.001, 4.612, 5.894], [2.511, 6.201, 12.922], [8.394, 4.509, 5.39], [8.338, 4.94, 8.64], [3.43, 1.327, 7.589], [1.965, 6.646, 8.875], [0.536, 7.417, 8.932], [6.504, 8.757, 11.098], [4.382, 4.26, 8.193], [9.485, 4.243, 9.613], [0.031, 8.687, 8.061], [7.431, 8.528, 7.637], [2.479, 9.602, 9.877], [4.538, 9.824, 14.612], [3.476, 9.117, 12.297], [0.649, 3.451, 6.312], [0.347, 5.81, 5.602], [6.972, 9.835, 9.981], [4.195, 2.248, 6.502], [9.213, 5.822, 5.917], [9.158, 5.789, 7.544], [5.279, 3.799, 15.116], [9.852, 1.128, 6.069], [5.112, 7.348, 13.5], [0.564, 1.485, 12.362], [8.248, 0.815, 6.241], [3.086, 7.684, 8.256], [8.273, 8.459, 6.222], [10.147, 2.132, 8.344], [10.334, 7.766, 16.781], [3.441, 3.503, 9.432], [3.798, 1.894, 9.061], [8.39, 0.897, 13.626], [1.12, 8.241, 11.755], [0.521, 9.192, 16.411], [9.142, 1.084, 21.975], [5.218, 9.921, 22.676], [7.823, 3.79, 17.52], [3.945, 2.778, 23.873], [5.418, 6.241, 22.363], [10.267, 10.168, 19.975], [9.452, 8.029, 21.517], [3.919, 4.193, 19.82], [7.767, 1.223, 17.485], [1.807, 6.813, 20.546], [10.194, 1.17, 17.977], [2.838, 7.804, 23.619], [10.25, 7.93, 18.454], [1.05, 4.454, 22.18], [5.312, 2.708, 22.333], [7.772, 1.041, 23.511], [0.38, 6.45, 22.163], [8.831, 1.964, 14.778], [7.621, 2.514, 19.712], [8.625, 0.827, 19.3], [2.598, 4.457, 23.482], [3.399, 9.758, 24.068], [8.924, 3.962, 21.727], [7.17, 7.029, 21.262], [-0.02, 2.652, 22.44], [3.788, 0.745, 19.694], [6.017, 8.189, 23.164], [6.866, 6.029, 23.86], [3.804, 4.361, 21.837], [6.332, 4.427, 21.956], [5.013, 0.803, 18.139], [8.732, 9.562, 23.473], [1.144, 8.399, 22.71], [1.027, 6.117, 18.773], [2.289, 0.947, 17.975], [7.738, 5.658, 16.582], [8.858, 4.194, 19.663], [7.993, 7.663, 23.034], [5.397, 2.527, 16.097], [9.141, 2.711, 23.992], [5.128, 4.25, 18.184], [1.467, 2.787, 24.045], [1.568, 6.212, 23.924], [1.122, 0.795, 22.504], [6.164, 6.908, 16.78], [8.433, 7.582, 19.759], [7.85, 9.417, 19.208], [4.594, 6.198, 20.001], [10.229, 9.891, 21.911], [3.872, 7.831, 21.961], [10.32, 2.622, 20.133], [6.16, 2.478, 18.124], [6.156, 0.098, 24.25], [3.489, 7.964, 19.992], [4.801, 9.58, 20.422], [2.611, 2.522, 19.957], [9.963, 5.924, 20.269], [0.925, 10.008, 18.303], [1.178, 2.743, 18.561], [2.796, 7.392, 18.162], [7.904, 4.355, 23.358], [8.019, 5.997, 18.641], [6.435, 0.98, 21.946], [5.087, 2.524, 20.138], [0.89, 2.804, 16.462], [6.666, 2.794, 23.841], [9.296, 6.087, 23.37], [3.822, 0.982, 21.997], [4.023, 6.069, 23.882], [9.33, 2.771, 16.475], [2.697, 1.177, 23.644], [2.33, 9.66, 19.719], [9.85, 0.497, 12.878], [10.331, 4.348, 18.273], [4.488, 5.365, 12.739], [7.523, 1.723, 12.56], [3.004, 1.294, 15.452], [2.397, 4.625, 18.497], [8.555, 4.093, 13.02], [4.305, 6.051, 17.245], [5.884, 9.578, 12.303], [8.901, 7.452, 16.092], [5.218, 1.657, 11.693], [9.271, 4.588, 15.525], [6.556, 9.571, 16.486], [1.313, 4.747, 14.786], [9.484, 8.297, 13.483], [3.996, 4.806, 15.443], [4.881, 3.318, 13.599]]}, "run_times": ["melt and quench of 2 cells with the learned potential PET-MAD, 64 runs (161 atoms): 1,936 to 6,638 s each on 4 vCPUs (AMD EPYC, Intel Xeon).", "r²SCAN relaxation, 128 runs (161 atoms): 107 to 960 s each on 16 vCPUs (AMD EPYC, Intel Xeon).", "HSE06 single point, 4 runs (161 atoms): 423 to 945 s each on 16 vCPUs (AMD EPYC, Intel Xeon)."]}